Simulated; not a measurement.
{"formula": "YCuZnAs2", "space_group": "P3m1", "property": "surface energy and band edges", "of": {"face": "(1 0 -1 1)", "terminations": ["Cu, with As at 0.72 Å beneath it as cut", "Zn, with As at 0.65 Å beneath it as cut"]}, "method": {"name": "r²SCAN on a slab", "program": "dft"}, "notes": ["The slab's two sides differ, so its energy and stress are their means, and any pair of numbers is in the order of the terminations.", "The slab is bare and stoichiometric. A learned potential (PET-OMat) chose its cut."], "caution": "Some of these results are doubtful; see the notes after them.", "structure": {"cell": {"a": 4.092, "c": 6.717}, "sites": [["Y", "1a", 0, 0, 0], ["Cu", "1b", "1/3", "2/3", 0.3427], ["Zn", "1c", "2/3", "1/3", 0.6059], ["As", "1b", "1/3", "2/3", 0.731], ["As", "1c", "2/3", "1/3", 0.2377]], "relaxed_in": "r²SCAN", "starting_structure": "a calculated one from the Materials Project", "slab": {"atoms": 35, "thickness_A": 21.9, "surface_cell": {"a": 4.09, "b": 7.87, "gamma": 74.9}}}, "values": {"mean_surface_energy_J_per_m2": null, "ionisation_energy_eV": null, "electron_affinity_eV": null}, "ground_state": {"method": "r²SCAN", "program": "dft", "energy_above_hull_meV_per_atom": 9, "magnetic_order": "none"}, "notes_on_the_results": {"notes": ["As cut, the slab seems to have an electric field inside, from a polar cut or from charge that passes between its sides, and it wasn't relaxed. Another termination of this face needn't have one. Such a field tilts a slab's levels, and makes its energy depend on its thickness. So its figures are unreliable, and none is given as a value.", "The cut breaks 6.4 Y–As (2.85 to 2.97 Å), 3.2 Cu–As (2.47 Å) and 3.2 Zn–As (2.51 Å) bonds per nm², besides 6.4 Y–Cu (3.30 Å) and 3.2 Cu–Zn (2.95 Å) contacts, for the two new faces together.", "The remaining notes are on the crystal's structure and ground state.", "In r²SCAN, a gap as narrow as this crystal's is often half the real one, or less."], "on_the_method": {"known_error": "None applies, since it gives no value."}}, "run_times": {"this_property": ["The learned potential PET-OMat, first guess at the structure, which DFT may not use (5 atoms): 11 s on 4 vCPUs (AMD EPYC).", "The learned potential PET-OMat, screening and relaxations of candidate slabs, 5 runs (at most 128 atoms): from 26 s (1 face) to 2.9 min (12 faces) on 16 vCPUs (AMD EPYC), summing to 5.5 min.", "r²SCAN single point, 15 runs: from 17 s (30 atoms, 21 k-points, cell with vacuum) to 5.0 min (45 atoms, 70 k-points, cell with vacuum) on 16 vCPUs, summing to 21 min.", "r²SCAN single point, 11 runs: from 5 s (5 atoms, 294 k-points) to 80 s (5 atoms, 2,268 k-points) on 4 vCPUs (AMD EPYC), summing to 5.1 min.", "r²SCAN relaxation in a fixed cell, 7 runs (cell with vacuum): from 22 s (30 atoms, 16 k-points, 5 steps) to 2.3 min (45 atoms, 36 k-points, 2 steps) on 16 vCPUs, summing to 8.4 min.", "r²SCAN single point with band energies, 3 runs (45 atoms, cell with vacuum): from 3.7 min (21 k-points, bands at 24 k-points) to 4.7 min (84 k-points, bands at 21 k-points) on 16 vCPUs (Intel Xeon), summing to 12 min.", "r²SCAN single point with band energies, 2 runs (5 atoms, bands at 1 k-point): 5 s (196 k-points) and 5 s (240 k-points) on 4 vCPUs (AMD EPYC).", "HSE06 single point with band energies (5 atoms, 196 k-points, bands at 5 k-points): 29 s on 16 vCPUs (AMD EPYC).", "HSE06 single point, 3 runs (30 atoms, cell with vacuum): from 1.8 min (9 k-points) to 2.7 min (15 k-points) on 16 vCPUs, summing to 7.2 min.", "Together these used 15 vCPU-hours.", "These runs were for 5 cuts of its faces together."]}}